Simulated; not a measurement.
{"formula": "Pd6PtGa", "space_group": "P4/mmm", "property": "optical response and colour of a metal", "method": {"name": "r²SCAN", "program": "dft", "known_error": "In our tests on 21 metals, its reflectance near 633 nm missed the measured one by 4 percentage points in the median, but by 19 to 28 in copper, TiN and AuAl₂, and in an earlier test by 38 in VN."}, "notes": ["The spectrum is that of independent particles, without local fields or spin–orbit coupling. The free electrons' damping isn't calculated, but taken as 0.1 eV. The transitions between bands are smeared by 0.1 eV, and their lifetimes, which would smooth peaks and dips, are left out.", "A reflectance is a flat surface's at normal incidence, and the colour is that of its mirror reflection in daylight. They and ε are means over polarisations. The film is free-standing and has that mean ε, and the sunlight is AM1.5G. The sphere is far smaller than the wavelength, and a value for a range is a mean over photon energy.", "The lowest plasmon is taken as the first energy at which ε₁ rises through zero with an ε₂ under 2, or under 5 if that zero is sharp. The strongest peak of energy loss can lie far higher. Over 8 eV ε₁ often grazes zero, so the plasmon can be many eV wide, and another zero could have counted. Its energy hasn't been tested against measurement."], "structure": {"cell": {"a": 3.921, "c": 7.701}, "sites": [["Pd", "1a", 0, 0, 0], ["Pd", "1b", 0, 0, 0.5], ["Pd", "4i", 0, 0.5, 0.2575], ["Pt", "1c", 0.5, 0.5, 0], ["Ga", "1d", 0.5, 0.5, 0.5]], "relaxed_in": "r²SCAN", "starting_structure": "a calculated one from the Alexandria database"}, "values": {"unscreened_plasma_energy_of_free_electrons_eV": 4.71, "least_unscreened_plasma_energy_over_polarisations_eV": 3.91, "polarisation_of_plasmon_and_onset": "across c", "lowest_plasmon_eV": 22.84, "interband_onset_eV": null, "reflectance_percent": {"450 nm": 60, "550 nm": 65, "633 nm": 70, "650 nm": 71}, "permittivity_at_633_nm": {"ε1": -14, "ε2": 19}, "interband_ε2": {"0.5 eV": 106, "0.75 eV": 67, "1 eV": 57, "1.25 eV": 38, "1.5 eV": 31, "2 eV": 18, "3 eV": 11, "5 eV": 5.5}, "plasmonic_quality_−ε1/ε2_at_633_nm": 0.74, "colour_CIELAB": {"L*": 85, "a*": 2, "b*": 5, "C*": 5}, "sunlight_absorbed_by_an_opaque_piece_percent": 30, "daylight_through_a_10_nm_film_percent": 24, "width_of_hyperbolic_range_eV": 0.0, "absorption_of_a_small_sphere_in_water_um2_per_um3": {"400 to 700 nm": 17, "700 to 1350 nm": 3.2}, "mean_interband_ε2_from_800_to_2500_nm": 55}, "ground_state": {"method": "r²SCAN", "program": "dft", "energy_above_hull_meV_per_atom": 28, "magnetic_order": "none"}, "notes_on_the_results": {"notes": ["The free electrons' plasma energy is 4.71 eV (5.1 across c and 3.9 along c). The plasmon is given for light polarised across c, where the crystal conducts best. That polarisation's ε₁ first rises through zero at 7.27 eV, but with an ε₂ of 2.9 that is too damped to count as a plasmon. With such a loss a zero counts only if its width is under a fifth of its energy, and this one's width is 5.42 eV. The lowest zero that is sharp, or has little loss, is the plasmon at 22.84 eV.", "For light polarised across c, the ε₂ of the transitions between bands is already over 1 at 0.3 eV, the lowest energy that is looked at, so no onset is given. A clear window, in which it stays under 1 just above the plasmon, is looked for only where the plasmon lies under 5 eV.", "The absorption of a small sphere of it in water has no strong, clear peak between 0.5 and 5 eV, but rises to 88 μm² per μm³ by 5 eV. The sphere's plasmon needs ε₁ near −3.5 and a small ε₂.", "From 7.28 eV to 7.52 eV, ε₁ is negative for one polarisation and positive for another. But to count as hyperbolic it has to be larger in size than ε₂ in both, and no such range is 0.05 eV wide. Within that stretch it comes nearest at 7.43 eV, where ε is 0.16 + 2.9i across c and −0.17 + 2.9i along c."]}, "run_times": {"this_property": ["r²SCAN single point with independent-particle optics (8 atoms, 486 k-points, 144 bands, k·p interpolation between the k-points): 2.0 min on 4 vCPUs (AMD EPYC)."]}}